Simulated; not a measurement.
{"property": "capture of carriers at a defect's level", "host": "wurtzite GaN", "formula": "GaN", "space_group": "P6_3mc", "defect": "Ca on a site of Ga next to In on a site of Ga", "symbol": "Ca_Ga–In_Ga", "level": "(+1/0)", "series": ["Capture at the levels of Ca_Ga–In_Ga in wurtzite GaN", "Capture at the (+1/0) level of Ca_Ga in wurtzite GaN, alone and with a neighbouring defect", "Capture at the (+1/0) level of In_Ga in wurtzite GaN, alone and with a neighbouring defect"], "method": "Every value is calculated by DFT, and not measured, in our plane-wave PAW DFT code. Each is under its method's name: the screened hybrid HSE06; DD-r²SCAN, which is r²SCAN with a share of 1/ε∞ = 0.184 of unscreened exact exchange; the middle-range hybrid HISS; or plain r²SCAN, whose gap is too narrow. The cell has 156 sites, on r²SCAN's lattice, with one mean-value k-point and smooth cutoffs centred on 480 eV (HSE06 and HISS) and 510 eV (DD-r²SCAN and r²SCAN). Each charge's start came from a search of many sites, shapes and spins in r²SCAN and HSE06, on an earlier build. HSE06 relaxed those starts. To find two states that a downhill path joins, one charge's structure is then given the other charge and relaxed. Each method relaxed both states at those spins, and followed each along the line through the minima, with closed shells kept unpolarised. Lower electronic states were searched for at both minima's structures, and not at the other points. The points take a looser SCF tolerance than the default, which moved a test's energy by under 0.2 meV. Where the carrier leaves its orbital on the defect, the difference of the two curves is extended as a straight line. Levels have Kumagai and Oba's correction (Phys. Rev. B 89, 195205), and count from that method's own band edges. The ions beyond the cell are added, as a second vibration that a point charge displaces, to the relaxation energies, Huang–Rhys factors, light, barriers and cross-sections. Cross-sections follow Alkauskas, Yan and Van de Walle (Phys. Rev. B 90, 075202), on each method's anharmonic curves. All take HSE06's electron–phonon coupling with the bands within 26 meV of the edge, uncorrected for the cell's charge, and a point charge's Sommerfeld factor at HSE06's harmonic mean mass. That analysis is by our own code. There is no spin–orbit coupling, dispersion term, vibrational entropy or narrowing of the gap by vibrations.", "lab_check": {"result": "This kind missed most of the marks that were set before it was compared with measurements. Only its levels passed. The figures are HSE06's, mostly for Si, Ge and GaN, and no gate oxide or silicon nitride was checked.", "levels": "Passed in HSE06 and DD-r²SCAN, and missed in the other two. 55 of 57 were found, and missed by 0.13 eV on average (10% of the gap), and by up to 0.67. DD-r²SCAN's missed by 0.13, HISS's by 0.18 and r²SCAN's by 0.28. Differences within a host missed by 0.14 eV, which is 90% of their mean size, though those over 0.2 eV had the right sign in 93% of pairs. The only three in oxides (Ga₂O₃ and ZnO) were all about 0.4 eV too shallow (34 to 71% of their depth). HSE06's gaps of GaN and AlN are 8% too narrow, and the other hybrids' 5 to 16% too wide. Oxides' gaps may be further off.", "relaxation_energies": "Missed. 20 were too large by 0.17 eV on average (53% of the measured mean), as an offset and not a factor, and the other hybrids' were larger still. In GaN about 0.07 eV of that comes from how the measured ones are defined. Changes within a host were good to 28%, and those over 0.1 eV had the right sign in 96% of pairs. Ten phonon energies were 37% too low, largely as they leave out the ions beyond the cell.", "light": "Missed. All 16 energies were too low, by 0.45 eV on average (17%; DD-r²SCAN's missed by 12% and HISS's by 11%) and by up to 1.3 in ZnO, though changes over 0.2 eV within a host all had the right sign. Ten widths in GaN were within 11% on average, but their order was unreliable.", "cross_sections": "Missed badly. 30 of 44 got a value. The 16 that release under three times their relaxation energy were off by a median factor of 10, and by up to 10⁵. The other 14 were off by a median factor of about 6,000, and by up to 10¹⁰ or more, nearly all too low, as were all 7 at attractive centres.", "barriers": "Missed. The cross-sections' own had a value for only 11, which missed by 0.02 eV on average, or as much as their size. Of the 16 classical barriers on the curves, 8 were under 0.1 eV, and the rest were 0.12 to 2.3 eV. So a high barrier or a small cross-section here doesn't show that the real capture is slow."}, "known_error": "A random sample, of 69 levels of 25 defects, was repeated in HSE06 in a cell about twice as large, at one k-point. In gaps over 2 eV the levels moved by 0.3% of the gap on average, the relaxation energies by 1.5% of their mean and the barriers by 5% of theirs. In narrower gaps those were 1.3%, 7% and 27%, the last mostly in a few cases. Cross-sections typically moved under twofold, but at worst by over 10⁵ (in Ge). By the later, fuller set of those repeats, about one in nine distances between the minima, and one in seven Huang–Rhys factors, moved by 10% or more. Searching 26 crossings in all coordinates changed their barriers by about 20% of their mean, and lowered 5 by over 0.1 eV. In a small cell, VASP's HSE06 repeated 172 sums of the two relaxation energies to 0.3% of their mean in the wider gaps, and to 0.5% in the narrower. In one more it ended in another electronic state, and was 55% higher. A barrier that rests on an extended curve is rough. Searching 61 defects again, with three times the random moves, found a lower state at 7 of their 183 stable charges (4%).", "definitions": "Q is the mass-weighted distance along the straight line from the higher charge's minimum (x = 0) to the lower's (x = 1). A charge's relaxation energy is its energy at the other's structure above its own minimum. Its phonon energy is from the cell's curvature along Q about that minimum, and its Huang–Rhys factor counts the phonons in its relaxation. A barrier on the curves is the least classical energy at which the two states meet, with the carrier at its band's edge. Tunnelling or a crossing off the line can make a real activation energy far lower, and a repulsive centre's field adds to it. Marcus's is (released − λ)²/4λ, for the mean relaxation energy λ, where the two are within twofold. A capture is inverted if it releases more than the final charge's relaxation energy. Light's energies are vertical ones, between the level and that band's edge. They're given where they lie in the gap and both charges keep the carrier on the defect, and don't show that it glows. A width is at half height, for a Gaussian. It takes one vibration along the line for all those in the cell, and so is narrower than they would give wherever soft and stiff ones both take part. A cross-section is for direct capture by many phonons alone, into one final structure, and is the coefficient over √(3kT/m), with the density-of-states mass. It leaves out capture through excited or hydrogen-like states, other vibrations, Auger capture and light, so a real one can be far larger. The carrier is taken to be in its band, though many oxides trap holes by themselves. A host's atom between the sites, with an empty site beside it, has sometimes just swung aside by about 1 Å, with its bonds whole. A small v is a vacancy.", "notes_with_values_in_HSE06_unless_they_name_another_method": ["Some of these results are doubtful; see the notes after them."], "band_gap_eV": {"HSE06": 3.21, "DD-r²SCAN": 3.69, "HISS": 4.06, "r²SCAN": 2.36}, "level_above_valence_band_eV": {"HSE06": 0.08, "DD-r²SCAN": 0.37, "HISS": 0.41, "r²SCAN": -0.15}, "distance_between_the_minima_u½Å": {"HSE06": 1.85, "DD-r²SCAN": 1.92, "HISS": 2.01, "r²SCAN": 0.38}, "longest_move_of_an_atom_Å": {"HSE06": 0.14, "DD-r²SCAN": 0.14, "HISS": 0.13, "r²SCAN": 0.02}, "part_of_each_relaxation_energy_from_ions_beyond_the_cell_eV": 0.14, "states": [{"charge": 1, "net_spin_μB": 2, "structure_in_HSE06": "One Ca lies on a 4-fold site of Ga, with 5 N at 2.19 to 2.90 Å. One In lies on a 4-fold site of Ga, with 4 N at 2.08 to 2.12 Å. Those two atoms are 3.38 Å apart.", "relaxation_is_a_rough_one_from_an_extended_curve_in": "HSE06 and DD-r²SCAN", "relaxation_energy_eV": {"HSE06": 0.49, "DD-r²SCAN": 0.52, "HISS": 0.68, "r²SCAN": 0.15}, "phonon_energy_meV": {"HSE06": 30, "DD-r²SCAN": 32, "HISS": 34, "r²SCAN": 26}, "Huang_Rhys_factor": {"HSE06": 13.0, "DD-r²SCAN": 13.0, "HISS": 18.0, "r²SCAN": 2.0}}, {"charge": 0, "net_spin_μB": 1, "structure_in_HSE06": "One Ca lies on a 4-fold site of Ga, with 4 N at 2.20 to 2.25 Å. One In lies on a 4-fold site of Ga, with 4 N at 2.07 to 2.12 Å. Those two atoms are 3.34 Å apart.", "relaxation_energy_eV": {"HSE06": 0.55, "DD-r²SCAN": 0.64, "HISS": 0.75, "r²SCAN": 0.16}, "phonon_energy_meV": {"HSE06": 34, "DD-r²SCAN": 35, "HISS": 36, "r²SCAN": 29}, "Huang_Rhys_factor": {"HSE06": 14.0, "DD-r²SCAN": 16.0, "HISS": 18.0, "r²SCAN": 2.1}}], "electron_capture": {"reaction": "Ca_Ga–In_Ga(+1) + e⁻ → Ca_Ga–In_Ga(0)", "centre": "attractive", "energy_released_eV": {"HSE06": 3.13, "DD-r²SCAN": 3.32, "HISS": 3.65, "r²SCAN": 2.51}, "barrier_rests_on_an_extended_curve_in": "HSE06, DD-r²SCAN, HISS and r²SCAN", "barrier_on_the_curves_eV": {"HSE06": "over 2.5", "DD-r²SCAN": "over 2.5", "HISS": "over 2.5", "r²SCAN": "over 2.5"}, "Marcus's_barrier_eV": {"HSE06": "over 2.5", "DD-r²SCAN": "over 2.5", "HISS": "over 2.5", "r²SCAN": "over 2.5"}, "emitted_light_eV": {"HSE06": 2.58, "DD-r²SCAN": 2.69, "HISS": 2.9, "r²SCAN": 2.35}, "its_width_at_0_K_eV": {"DD-r²SCAN": 0.39, "HISS": 0.44, "r²SCAN": 0.27}, "doubts_on_the_cross_section": "In HSE06 the capture releases over three times its relaxation energy, where one vibration gives far too little, and other routes usually take over. The coupling along the line is very weak, as it is where symmetry forbids it, so other vibrations, or a band just past the edge, may carry the capture. The coupling was taken at a minimum beyond the stretch over which the curves follow one orbital, so it may be another orbital's. An attractive centre often captures much faster through its hydrogen-like states.", "direct_multiphonon_cross_section_at_300_K_cm²": {"HSE06": "under 1e-24", "DD-r²SCAN": "under 1e-24", "HISS": "under 1e-24", "r²SCAN": "under 1e-24"}, "in_HSE06": {"coupling_eV_per_u½Å": 0.0022, "coupling_taken_at": "Ca_Ga–In_Ga(+1)", "Sommerfeld_factor_at_300_K": 7.4}}, "hole_capture": {"reaction": "Ca_Ga–In_Ga(0) + h⁺ → Ca_Ga–In_Ga(+1)", "centre": "neutral", "energy_released_eV": {"HSE06": 0.08, "DD-r²SCAN": 0.37, "HISS": 0.41, "r²SCAN": -0.15}, "barrier_rests_on_an_extended_curve_in": "HSE06 and DD-r²SCAN", "barrier_on_the_curves_eV": {"HSE06": 0.09, "DD-r²SCAN": 0.01, "HISS": 0.03, "r²SCAN": 0.15}, "Marcus's_barrier_eV": {"HSE06": 0.09, "DD-r²SCAN": 0.02, "HISS": 0.03, "r²SCAN": 0.15}, "absorbed_light_that_frees_the_carrier_eV": {"HSE06": 0.64, "DD-r²SCAN": 1.0, "HISS": 1.16}, "doubts_on_the_cross_section": "The coupling was taken at a minimum beyond the stretch over which the curves follow one orbital, so it may be another orbital's.", "direct_multiphonon_cross_section_at_300_K_cm²": {"HSE06": 3.9e-16, "DD-r²SCAN": 1.1e-14, "HISS": 4.8e-15, "r²SCAN": 5.1e-18}, "its_range_among_the_hybrids_in_decades": 1.5, "in_HSE06": {"coupling_eV_per_u½Å": 0.036, "coupling_taken_at": "Ca_Ga–In_Ga(+1)", "Sommerfeld_factor_at_300_K": 1.0, "coefficient_at_300_K_cm³_per_s": 3.9e-09, "cross_section_cm²": {"150 K": 1.4e-16, "450 K": 6.2e-16}, "its_activation_energy_near_300_K_eV": 0.03}}, "agreement_between_methods": {"the_level_lies": {"in the gap's lower half": "HSE06, DD-r²SCAN and HISS", "outside the gap": "r²SCAN"}, "the_lower_barrier_on_the_curves_is": {"the hole's": "HSE06, DD-r²SCAN, HISS and r²SCAN"}, "the_electron's_capture_is": {"inverted": "HSE06, DD-r²SCAN, HISS and r²SCAN"}, "the_hole's_capture_is": {"not inverted": "HSE06, DD-r²SCAN, HISS and r²SCAN"}, "range_of_λ_among_the_hybrids_as_percent_of_its_mean": 33}, "atoms_in_HSE06": {"orbital_that_takes_the_carrier": "By Löwdin's projections at x = 0.5 and one k-point, which can make like atoms differ, it has 52% on N7 (mostly p), 6% on N10 (mostly p) and 6% on N9 (mostly p), and 7% on the half of the atoms that is furthest from the defect.", "bonds_and_near_distances_that_change_most_Å_from_+1_to_0": ["Ga1–N7 1.987 → 1.897", "N8–Ca1 2.902 → 2.975", "Ga3–N7 1.958 → 1.889", "N7–Ga2 1.960 → 1.891", "N7–Ca1 2.256 → 2.197", "N8–Ga1 1.952 → 1.992"], "columns": "atom | place at x = 0, in Å from the defect's middle | move to x = 1, in Å | moments at x = 0 and 1, in μB | Bader charges likewise", "nearest_atoms": ["Ca1 | -0.82 0.47 -1.40 | 0.05 0.05 0.05 | 0.13 0.06 | 1.48 1.46", "In1 | 0.82 -0.47 1.40 | 0.01 -0.01 0.01 | 0.00 0.00 | 1.58 1.58", "N1 | -0.91 0.53 0.82 | 0.01 0.00 0.06 | 0.01 0.00 | -1.71 -1.71", "N2 | 2.56 0.51 0.74 | 0.00 0.00 0.00 | 0.00 0.00 | -1.67 -1.67", "N3 | 0.84 -2.47 0.73 | 0.00 0.00 0.00 | 0.00 0.00 | -1.67 -1.67", "N4 | 0.84 -0.48 3.52 | 0.00 0.00 0.01 | 0.00 0.00 | -1.67 -1.67", "N5 | 1.04 -0.60 -1.85 | 0.02 -0.01 -0.01 | 0.03 0.01 | -1.73 -1.74", "N6 | -0.75 2.67 -1.92 | 0.00 0.03 -0.01 | 0.67 0.67 | -1.32 -1.31", "N7 | -2.69 -0.67 -1.93 | 0.12 0.06 0.04 | 0.66 0.01 | -1.33 -1.74", "N8 | -0.75 0.43 -4.30 | 0.00 0.00 -0.02 | 0.02 0.01 | -1.69 -1.69", "Ga1 | -2.40 -0.52 -3.89 | -0.01 0.00 0.11 | 0.02 0.00 | 1.68 1.68", "Ga2 | -4.07 0.46 -1.12 | 0.07 -0.06 -0.05 | 0.02 0.00 | 1.68 1.69", "Ga3 | -2.37 -2.44 -1.14 | -0.01 0.09 -0.04 | 0.02 0.00 | 1.68 1.69", "N9 | -5.58 -0.49 -1.82 | -0.02 0.01 0.01 | 0.06 0.00 | -1.66 -1.69", "N10 | -3.97 -3.27 -1.81 | 0.00 -0.02 0.01 | 0.06 0.00 | -1.66 -1.69"]}, "curves_in_HSE06": {"columns": "x | Q in u½Å | the cell's energy in eV above its own minimum, of Ca_Ga–In_Ga(+1) | of Ca_Ga–In_Ga(0). Brackets mark a point that the curve leaves out, as one charge's electrons are changing their state there or before it, and a dash one that wasn't obtained.", "points": ["-2.62 | -4.84 | 2.571 | –", "-1.90 | -3.51 | 1.390 | –", "-1.24 | -2.30 | 0.600 | –", "-0.63 | -1.17 | 0.154 | (0.650)", "0.00 | 0.00 | 0.000 | (0.407)", "0.25 | 0.46 | 0.022 | 0.249", "0.50 | 0.92 | 0.084 | 0.114", "0.75 | 1.38 | (0.161) | 0.029", "1.00 | 1.85 | (0.210) | 0.000", "1.55 | 2.86 | (0.379) | 0.147", "2.11 | 3.89 | – | 0.607", "2.67 | 4.93 | – | 1.404", "3.26 | 6.02 | – | 2.602"]}, "host_crystal": {"primitive_cell_Å": ["3.1839 0.0000 0.0000", "-1.5920 2.7574 0.0000", "0.0000 0.0000 5.1846"], "supercell_matrix": [[3, -1, 1], [-2, -3, 2], [1, -2, -2]], "nearest_image_Å": 12.6, "means_over_directions_in_r²SCAN": {"optical_permittivity": 5.43, "static_permittivity": 9.95, "mean_longitudinal_optical_phonon_meV": 91}, "masses_of_one_band_and_valley_in_HSE06": {"electron": {"density_of_states": 0.2, "harmonic_mean": 0.2}, "hole": {"density_of_states": 1.4, "harmonic_mean": 0.51}}}, "notes_on_the_results": {"notes_with_values_in_HSE06_unless_they_name_another_method": ["In HSE06 the carrier changes its orbital on the defect between the minima. The curves keep to one orbital, so barriers beyond that change are less sure.", "In r²SCAN the level lies outside the gap, so one of the two charges would give up its carrier to a band.", "In r²SCAN the carrier's orbital reaches across much of the cell, so its values may depend on the cell's size."]}, "run_times": ["HSE06 relaxation and search for lower electronic states in our DFT code, 3 runs (156 atoms): 24 to 39 s each on one H100.", "HSE06 in our DFT code: both charges' relaxations, the points of both curves, and the searches for lower electronic states (156 atoms): 202 s on one H100.", "HSE06 relaxation of the perfect supercell, and band edges in the primitive cell, in our DFT code (156 atoms): 19 s on one H200.", "HSE06 electron–phonon couplings with the band edges in our DFT code (156 atoms): 87 s on one H100.", "DD-r²SCAN in our DFT code: both charges' relaxations, the points of both curves, and the searches for lower electronic states (156 atoms): 261 s on one H100.", "DD-r²SCAN relaxation of the perfect supercell, and band edges in the primitive cell, in our DFT code (156 atoms): 17 s on one H200.", "HISS in our DFT code: both charges' relaxations, the points of both curves, and the searches for lower electronic states (156 atoms): 264 s on one H100.", "HISS relaxation of the perfect supercell, and band edges in the primitive cell, in our DFT code (156 atoms): 28 s on one H200.", "r²SCAN in our DFT code: both charges' relaxations, the points of both curves, and the searches for lower electronic states (156 atoms): 1,112 s on 32 vCPUs (AMD EPYC 9755).", "r²SCAN relaxation of the perfect supercell, and band edges in the primitive cell, in our DFT code (156 atoms): 12 s on one H200."]}